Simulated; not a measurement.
{"formula": "Hg2CdS3", "space_group": "Cmc2_1", "property": "dielectric response", "method": {"name": "r²SCAN perturbation theory for the field, and r²SCAN+rVV10 finite displacements for the vibrations, at 0 K", "program": "dft", "known_error": "In our tests against measurements, in r²SCAN, electronic permittivities of main-group and closed-shell compounds were typically 4% too high (65 crystals), and static ones under 20 were 4% off (85, mostly measured at room temperature)."}, "notes": ["In our tests on crystals that have gaps under 1.5 eV and no Pb or Bi, the electronic permittivity was up to 40% off.", "The indices and the reflectance, at normal incidence, hold well below the gap and above the vibrations, and the polarisability is by Clausius and Mossotti's relation. A single permittivity is a mean over directions, and the single index and the reflectance follow from the mean electronic permittivity. The principal indices are listed lowest first, and the birefringence is their spread.", "Tensors have x along a and y in the plane of a and b, and a Born tensor is that of the atom at its site's listed position, with a row for each direction of the field. An element's sites are numbered in the structure's order.", "The listed frequencies are harmonic, at Γ and transverse, with each degenerate set given once. Stability away from Γ wasn't calculated.", "The static permittivity is for a cell that keeps its shape, so it leaves out any part from a piezoelectric strain.", "The values leave out spin–orbit coupling."], "caution": "Some of these results are doubtful; see the notes after them.", "values": {"static_permittivity": 15.4, "electronic_permittivity": 7.96, "ionic_permittivity": 7.39, "refractive_index": 2.82, "principal_refractive_indices": [2.816, 2.822, 2.827], "birefringence": 0.011, "reflectance_below_the_gap": 0.227, "electronic_polarisability_Å3_per_formula_unit": 25.4, "static_permittivity_tensor": [[15.1, 0, 0], [0, 14.7, 0], [0, 0, 16.3]], "electronic_permittivity_tensor": [[7.96, 0, 0], [0, 7.99, 0], [0, 0, 7.93]], "born_charges_e": [{"site": "Hg", "mean": 2.69, "tensor": [[2.65, -0.14, -0.1], [0.13, 2.65, 0.05], [0.13, -0.07, 2.77]]}, {"site": "Cd", "mean": 2.27, "tensor": [[2.25, 0, 0], [0, 2.26, 0.12], [0, -0.14, 2.28]]}, {"site": "S1", "mean": -2.52, "tensor": [[-2.6, 0, 0], [0, -2.49, -0.08], [0, -0.04, -2.48]]}, {"site": "S2", "mean": -2.56, "tensor": [[-2.47, 0, 0.06], [-0.09, -2.54, -0.03], [0.03, -0.03, -2.66]]}], "infrared_active_frequencies_cm-1": [22, 31, 39, 40, 41, 48, 51, 97, 101, 106, 115, 189, 197, 199, 226, 254, 261, 265, 269, 269, 279, 281, 295, 295, 295], "permittivity_that_each_adds": [0.01, 0.0, 0.22, 0.12, 0.4, 0.14, 0.31, 0.06, 0.1, 0.04, 0.03, 2.17, 1.87, 1.86, 0.0, 0.01, 0.0, 0.02, 0.03, 0.0, 0.0, 0.02, 0.0, 0.01, 0.0], "other_optical_frequencies_cm-1": [23, 32, 45, 102, 224, 253, 268, 270], "highest_polar_longitudinal_frequency_cm-1": 296}, "structure": {"cell": {"a": 12.475, "b": 7.204, "c": 6.789}, "sites": [["Hg", "8b", 0.1667, 0.1674, 0], ["Cd", "4a", 0, 0.3338, 0.4987], ["S", "4a", 0, 0.3359, 0.1254], ["S", "8b", 0.1655, 0.1673, 0.6227]], "relaxed_in": "r²SCAN+rVV10", "starting_structure": "a calculated one from the Alexandria database"}, "ground_state": {"method": "r²SCAN+rVV10", "program": "dft", "energy_above_hull_meV_per_atom": 32, "magnetic_order": "none"}, "notes_on_the_results": {"notes": ["The least direct gap is only 0.41 eV in r²SCAN, whose gaps are usually too narrow, so the electronic permittivity and the figures that follow from it may be too large. In our tests r²SCAN's ε∞ was 7% above measurement in GaAs, but 29% in Cu₂O, whose band edge has d states.", "Of the 7.39 that the ions add to the mean permittivity, 2.17 comes from the vibration at 189 cm⁻¹ (kinetic energy 83% S), 1.87 from that at 197 cm⁻¹ (82% S and 11% Cd) and 1.86 from that at 199 cm⁻¹ (82% S and 12% Cd). The lowest vibration that adds 0.1 or more is at 39 cm⁻¹ (70% Hg and 23% Cd), and adds 0.22. The polar vibrations' mean frequency, weighted by what each adds and taken over inverse squares, is 95 cm⁻¹.", "The lowest optical vibration's kinetic energy is 86% Hg, and the highest one's 98% S.", "The remaining notes are on the crystal's structure and ground state.", "In r²SCAN+rVV10, a gap as narrow as this crystal's is often half the real one, or less."]}, "run_times": {"this_property": ["r²SCAN+rVV10 finite-difference Γ-point phonons with their ground state (12 atoms, 120 k-points): 3.4 min on 16 vCPUs (AMD EPYC).", "r²SCAN DFPT permittivity and Born charges with their ground state (12 atoms, 120 k-points, further k-points of its own for the field's response): 2.3 min on 16 vCPUs (AMD EPYC).", "Together these used 91 vCPU-minutes."]}}